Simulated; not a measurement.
{"material": "ScPd3", "structure_type": "space group Pm-3m", "space_group": "Pm-3m (221)", "method": "Plane-wave PAW DFT, on a perfect, fully ordered crystal. r²SCAN, PBEsol and RPBE each relaxed it at 0 K within its space group, and searched its primitive cell for a lower electronic or magnetic state. Each keeps its own lattice. The main method is r²SCAN, whose lattice and moments any further method takes, with no such search. Spin–orbit coupling is left out unless it's named. The linearised Boltzmann equation was solved with harmonic phonons and their couplings from density-functional perturbation theory. It leaves out thermal expansion, anharmonicity, defects, and scattering by other electrons or by spins. A mean resistivity is that of the mean conductivity. A mean free path is the Fermi surface's ρλ over the resistivity, unless it's weighted by the current.", "lab_check": "This method missed its lab check. At room temperature the main method differed from the measured phonon-limited resistivities of 10 compounds by a factor of 1.6 on average (7 too low). Studies of one compound can differ by 70%. It differed from 16 less certain values, most of which include defects' resistance, by a factor of 1.9 on average (15 too low).", "conventional_cell_by_method": {"r²SCAN": {"a_A": 3.9737}, "PBEsol": {"a_A": 3.9422}, "RPBE": {"a_A": 4.0452}}, "primitive_cell_in_r²SCAN": {"vectors_A": [[3.9737, 0.0, 0.0], [0.0, 3.9737, 0.0], [0.0, 0.0, 3.9737]], "fractional_sites": [["Sc", 0.0, 0.0, 0.0], ["Pd", 0.0, 0.5, 0.5], ["Pd", 0.5, 0.0, 0.5], ["Pd", 0.5, 0.5, 0.0]]}, "by_method": {"r²SCAN": {"resistivity_uohm_cm": {"295 K": 11.1, "373 K": 14.0, "673 K": 23.4}, "at_295_K": {"mean_free_path_nm": 10.7, "current_weighted_mean_free_path_nm": 15.7}, "on_the_0_K_Fermi_surface": {"electron_phonon_coupling": 0.25, "transport_coupling": 0.269, "log_mean_phonon_meV": 13.0, "squared_plasma_energy_eV2": 24.1}}, "PBEsol": {"resistivity_uohm_cm": {"295 K": 11.4, "373 K": 14.7, "673 K": 25.9}, "at_295_K": {"mean_free_path_nm": 9.78, "current_weighted_mean_free_path_nm": 14.7}, "on_the_0_K_Fermi_surface": {"electron_phonon_coupling": 0.245, "transport_coupling": 0.263, "log_mean_phonon_meV": 13.8, "squared_plasma_energy_eV2": 23.2}}, "RPBE": {"resistivity_uohm_cm": {"295 K": 12.5, "373 K": 15.6, "673 K": 25.6}, "at_295_K": {"mean_free_path_nm": 9.89, "current_weighted_mean_free_path_nm": 14.5}, "on_the_0_K_Fermi_surface": {"electron_phonon_coupling": 0.245, "transport_coupling": 0.268, "log_mean_phonon_meV": 12.2, "squared_plasma_energy_eV2": 21.4}}, "r²SCAN with spin–orbit coupling": {"resistivity_uohm_cm": {"295 K": 11.9, "373 K": 15.0, "673 K": 25.0}, "at_295_K": {"mean_free_path_nm": 10.2, "current_weighted_mean_free_path_nm": 14.4}, "on_the_0_K_Fermi_surface": {"electron_phonon_coupling": 0.247, "transport_coupling": 0.269, "log_mean_phonon_meV": 13.1, "squared_plasma_energy_eV2": 22.8}}}, "mean_resistivity_at_295_K": {"range_across_methods_as_percent_of_their_mean": 11.0, "over_copper's_in_the_same_functional": {"r²SCAN": 6.71, "PBEsol": 7.05, "RPBE": 6.68, "r²SCAN with spin–orbit coupling": 7.15}}, "convergence_in_r²SCAN_at_295_K": {"meshes": {"electrons": [16, 16, 16], "phonons": [4, 4, 4], "scattering": [16, 16, 16]}, "compared_with": {"electrons": [24, 24, 24], "phonons": [6, 6, 6], "scattering": [24, 24, 24]}, "largest_change_of_the_resistivity_along_an_axis_percent": 0.3}, "run_times": ["r²SCAN relaxation of the crystal, with a search for lower electronic states, in the DFT code (4 atoms): 29 s on 32 vCPUs (AMD EPYC 9755).", "PBEsol relaxation of the crystal, with a search for lower electronic states, in the DFT code (4 atoms): 62 s on 32 vCPUs (AMD EPYC 9755).", "RPBE relaxation of the crystal, with a search for lower electronic states, in the DFT code (4 atoms): 40 s on 32 vCPUs (Intel Xeon).", "r²SCAN phonons and phonon-limited resistivity, in the DFT code, 2 runs (4 atoms): 466 to 577 s each on 32 vCPUs (AMD EPYC 9755, Intel Xeon).", "PBEsol phonons and phonon-limited resistivity, in the DFT code, 2 runs (4 atoms): 370 to 473 s each on 32 vCPUs (AMD EPYC 9755, Intel Xeon).", "RPBE phonons and phonon-limited resistivity, in the DFT code (4 atoms): 46 s on one H100.", "r²SCAN with spin–orbit coupling phonons and phonon-limited resistivity, in the DFT code, 2 runs (4 atoms): 1,098 to 2,319 s each on 32 vCPUs (AMD EPYC, Intel Xeon).", "RPBE phonons and phonon-limited resistivity, in the DFT code (4 atoms): 469 s on 32 vCPUs (AMD EPYC 9755).", "r²SCAN phonons and phonon-limited resistivity, in the DFT code (4 atoms): 130 s on one H100."]}